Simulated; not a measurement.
{"series": "O K edges: perfect cells of amorphous In–Ga oxide (In:Ga = 2:1)", "what_changes": "the cell, or the atom", "about": "These values are gathered from the members' own records, and the series may have further members that aren't given here. A pair of members is compared in the methods that have both. The methods disagree on it if two put it in opposite orders, each by more than any stated margin, and it's otherwise too close to tell if one is within that margin. Signs are counted likewise. A percentage is null where the mean size is within the margin. Agreement between methods doesn't show that they're right.", "quantities": [{"quantity": "the edge of an O drawn at random, in eV", "methods_and_checks": ["Plane-wave PAW DFT in VASP 6.6.1, with the potentials In_d, Ga_d_GW, Zn, O and H, at 450 eV, in a periodic amorphous cell of about 72 metal atoms, made self-consistent at the one k-point (¼, ¼, ¼). Each run begins with a rough one in PBEsol, which in a charged cell gives a BRMIX warning, as it starts from neutral atoms. Every run is a single point at a structure that r²SCAN relaxed in our DFT code, in a cell that a learned potential had quenched. The O K edge is the absorption of X-rays by one O's 1s electron, in the dipole approximation, as the mean of three polarisations. The cell is made self-consistent, without spin, with a whole 1s electron or half of one taken from that O and from the cell, in the meta-GGA r²SCAN or LAK. With that density held, the empty levels are found at four special k-points. A line's energy is its level, plus the cost in total energy of the whole hole in the same functional, plus one constant for each method, which puts crystalline ZnO's highest peak at 537.6 eV, the median of seven published spectra, which span 1.1 eV. Lines are Gaussians, 1 eV wide at half height, and there are no vibrations or excitations of a second electron. Everything is for 528 to 548 eV. The edge is where the cross-section first reaches 0.25 Mb, the mean energy is weighted by it, and a peak is a maximum that stands out by 3% of the highest. An initial-state shift is the depth of r²SCAN's 1s level with no hole, less the mean in the perfect cell. The O were drawn at random. In, Ga and Zn count as bonded to O within 2.65, 2.35 and 2.5 Å, and to H within 2.45, 2.2 and 2.25, and H to O within 1.3. At three sites in r²SCAN with a whole hole, a 3×3×3 mesh in place of the four k-points changed the cross-section by 1% on average, and moved the edge and peaks by at most 0.1 eV, though a faint peak can come or go. No larger cell was tried, and no second code has repeated a spectrum. Six measured peaks of crystalline β-Ga₂O₃, In₂O₃ and Mg(OH)₂ were compared with our nearest ones. On the scale that we had fixed beforehand, from the highest peaks of ZnO and MgO, r²SCAN's with a whole hole were 1.0 eV off on average, or 30% of the peaks' spacing, which misses our bar of 15%. That matched different peaks of MgO, so after seeing the spectra we set the scale here on ZnO alone. On it the miss is 0.5 eV (15%) with a whole hole in either functional, which is no fresh test. Half a hole does as well on the oxides, but gives no separate first peak in the hydroxide. The heights weren't checked, and we found no measured spectrum of a film like these or of a defect."], "members": [{"member": "cell 1, O 112 (In2Ga)", "r²SCAN, whole hole": 531.87, "r²SCAN, half a hole": 531.8, "LAK, whole hole": 531.86}, {"member": "cell 1, O 141 (In4)", "r²SCAN, whole hole": 531.75, "r²SCAN, half a hole": 531.62, "LAK, whole hole": 531.71}, {"member": "cell 1, O 151 (Ga3)", "r²SCAN, whole hole": 532.93, "r²SCAN, half a hole": 533.15, "LAK, whole hole": 532.91}, {"member": "cell 1, O 157 (In2Ga2)", "r²SCAN, whole hole": 532.78, "r²SCAN, half a hole": 532.83, "LAK, whole hole": 532.75}, {"member": "cell 1, O 172 (In2Ga2)", "r²SCAN, whole hole": 532.04, "r²SCAN, half a hole": 532.01, "LAK, whole hole": 532.02}, {"member": "cell 1, O 87 (In4)", "r²SCAN, whole hole": 531.53, "r²SCAN, half a hole": 531.41, "LAK, whole hole": 531.49}, {"member": "cell 1, O 89 (In2Ga2)", "r²SCAN, whole hole": 532.88, "r²SCAN, half a hole": 532.84, "LAK, whole hole": 532.85}, {"member": "cell 1, O 99 (In2Ga)", "r²SCAN, whole hole": 531.84, "r²SCAN, half a hole": 531.8, "LAK, whole hole": 531.79}, {"member": "cell 2, O 105 (InGa2)", "r²SCAN, whole hole": 532.51, "r²SCAN, half a hole": 532.39, "LAK, whole hole": 532.46}, {"member": "cell 2, O 115 (In4)", "r²SCAN, whole hole": 531.65, "r²SCAN, half a hole": 531.55, "LAK, whole hole": 531.65}, {"member": "cell 2, O 117 (In3Ga)", "r²SCAN, whole hole": 531.63, "r²SCAN, half a hole": 531.48, "LAK, whole hole": 531.6}, {"member": "cell 2, O 147 (In2Ga2)", "r²SCAN, whole hole": 532.07, "r²SCAN, half a hole": 532.03, "LAK, whole hole": 532.04}, {"member": "cell 2, O 154 (In2Ga2)", "r²SCAN, whole hole": 532.52, "r²SCAN, half a hole": 532.51, "LAK, whole hole": 532.52}, {"member": "cell 2, O 161 (In2Ga2)", "r²SCAN, whole hole": 532.35, "r²SCAN, half a hole": 532.22, "LAK, whole hole": 532.31}, {"member": "cell 2, O 73 (In3Ga)", "r²SCAN, whole hole": 532.12, "r²SCAN, half a hole": 532.0, "LAK, whole hole": 532.13}, {"member": "cell 2, O 85 (In2Ga)", "r²SCAN, whole hole": 531.05, "r²SCAN, half a hole": 530.96, "LAK, whole hole": 531.02}, {"member": "cell 3, O 120 (In4)", "r²SCAN, whole hole": 531.34, "r²SCAN, half a hole": 531.2, "LAK, whole hole": 531.27}, {"member": "cell 3, O 128 (In2Ga)", "r²SCAN, whole hole": 531.63, "r²SCAN, half a hole": 531.48, "LAK, whole hole": 531.63}, {"member": "cell 3, O 160 (In3)", "r²SCAN, whole hole": 530.89, "r²SCAN, half a hole": 530.78, "LAK, whole hole": 530.85}, {"member": "cell 3, O 168 (In3Ga)", "r²SCAN, whole hole": 532.03, "r²SCAN, half a hole": 531.98, "LAK, whole hole": 532.04}, {"member": "cell 3, O 177 (In3)", "r²SCAN, whole hole": 531.18, "r²SCAN, half a hole": 530.96, "LAK, whole hole": 531.16}, {"member": "cell 3, O 74 (In3Ga)", "r²SCAN, whole hole": 532.07, "r²SCAN, half a hole": 531.96, "LAK, whole hole": 532.07}, {"member": "cell 3, O 76 (In3Ga)", "r²SCAN, whole hole": 532.0, "r²SCAN, half a hole": 531.92, "LAK, whole hole": 531.98}, {"member": "cell 3, O 98 (In4)", "r²SCAN, whole hole": 531.58, "r²SCAN, half a hole": 531.49, "LAK, whole hole": 531.54}, {"member": "cell 4, O 116 (In2Ga)", "r²SCAN, whole hole": 531.83, "r²SCAN, half a hole": 531.82, "LAK, whole hole": 531.79}, {"member": "cell 4, O 131 (In3Ga)", "r²SCAN, whole hole": 532.08, "r²SCAN, half a hole": 531.96, "LAK, whole hole": 532.06}, {"member": "cell 4, O 132 (In4)", "r²SCAN, whole hole": 531.71, "r²SCAN, half a hole": 531.57, "LAK, whole hole": 531.68}, {"member": "cell 4, O 136 (In3Ga)", "r²SCAN, whole hole": 532.35, "r²SCAN, half a hole": 532.26, "LAK, whole hole": 532.34}, {"member": "cell 4, O 137 (In3)", "r²SCAN, whole hole": 530.5, "r²SCAN, half a hole": 530.31, "LAK, whole hole": 530.4}, {"member": "cell 4, O 142 (In4)", "r²SCAN, whole hole": 532.23, "r²SCAN, half a hole": 532.07, "LAK, whole hole": 532.23}, {"member": "cell 4, O 84 (In3Ga)", "r²SCAN, whole hole": 531.85, "r²SCAN, half a hole": 531.74, "LAK, whole hole": 531.84}, {"member": "cell 4, O 86 (In2Ga2)", "r²SCAN, whole hole": 532.24, "r²SCAN, half a hole": 532.1, "LAK, whole hole": 532.23}, {"member": "cell 5, O 119 (InGa2)", "r²SCAN, whole hole": 532.26, "r²SCAN, half a hole": 532.31, "LAK, whole hole": 532.22}, {"member": "cell 5, O 131 (In3Ga)", "r²SCAN, whole hole": 532.33, "r²SCAN, half a hole": 532.23, "LAK, whole hole": 532.33}, {"member": "cell 5, O 134 (In4)", "r²SCAN, whole hole": 531.69, "r²SCAN, half a hole": 531.53, "LAK, whole hole": 531.64}, {"member": "cell 5, O 142 (In3Ga)", "r²SCAN, whole hole": 531.86, "r²SCAN, half a hole": 531.69, "LAK, whole hole": 531.82}, {"member": "cell 5, O 146 (InGa2)", "r²SCAN, whole hole": 532.16, "r²SCAN, half a hole": 532.07, "LAK, whole hole": 532.17}, {"member": "cell 5, O 154 (In2Ga)", "r²SCAN, whole hole": 531.69, "r²SCAN, half a hole": 531.55, "LAK, whole hole": 531.71}, {"member": "cell 5, O 74 (In3Ga)", "r²SCAN, whole hole": 532.19, "r²SCAN, half a hole": 532.03, "LAK, whole hole": 532.18}, {"member": "cell 5, O 79 (In3Ga)", "r²SCAN, whole hole": 531.95, "r²SCAN, half a hole": 531.83, "LAK, whole hole": 531.94}, {"member": "cell 6, O 104 (InGa2)", "r²SCAN, whole hole": 532.31, "r²SCAN, half a hole": 532.39, "LAK, whole hole": 532.29}, {"member": "cell 6, O 129 (In4)", "r²SCAN, whole hole": 531.47, "r²SCAN, half a hole": 531.37, "LAK, whole hole": 531.43}, {"member": "cell 6, O 130 (In3)", "r²SCAN, whole hole": 531.49, "r²SCAN, half a hole": 531.38, "LAK, whole hole": 531.46}, {"member": "cell 6, O 159 (In3)", "r²SCAN, whole hole": 531.38, "r²SCAN, half a hole": 531.24, "LAK, whole hole": 531.37}, {"member": "cell 6, O 172 (In2Ga)", "r²SCAN, whole hole": 531.77, "r²SCAN, half a hole": 531.7, "LAK, whole hole": 531.72}, {"member": "cell 6, O 77 (In2Ga)", "r²SCAN, whole hole": 531.97, "r²SCAN, half a hole": 531.84, "LAK, whole hole": 531.99}, {"member": "cell 6, O 86 (In3Ga)", "r²SCAN, whole hole": 532.01, "r²SCAN, half a hole": 531.9, "LAK, whole hole": 531.98}, {"member": "cell 6, O 96 (In3Ga)", "r²SCAN, whole hole": 531.06, "r²SCAN, half a hole": 531.1, "LAK, whole hole": 530.93}, {"member": "cell 7, O 102 (In3Ga)", "r²SCAN, whole hole": 531.88, "r²SCAN, half a hole": 531.74, "LAK, whole hole": 531.85}, {"member": "cell 7, O 104 (In4)", "r²SCAN, whole hole": 531.58, "r²SCAN, half a hole": 531.38, "LAK, whole hole": 531.55}, {"member": "cell 7, O 121 (In2Ga2)", "r²SCAN, whole hole": 532.68, "r²SCAN, half a hole": 532.64, "LAK, whole hole": 532.69}, {"member": "cell 7, O 132 (In4)", "r²SCAN, whole hole": 531.77, "r²SCAN, half a hole": 531.64, "LAK, whole hole": 531.73}, {"member": "cell 7, O 144 (In3Ga)", "r²SCAN, whole hole": 531.95, "r²SCAN, half a hole": 531.88, "LAK, whole hole": 531.95}, {"member": "cell 7, O 153 (In3)", "r²SCAN, whole hole": 531.39, "r²SCAN, half a hole": 531.29, "LAK, whole hole": 531.39}, {"member": "cell 7, O 178 (In3)", "r²SCAN, whole hole": 531.44, "r²SCAN, half a hole": 531.37, "LAK, whole hole": 531.44}, {"member": "cell 7, O 79 (In2Ga2)", "r²SCAN, whole hole": 532.43, "r²SCAN, half a hole": 532.43, "LAK, whole hole": 532.43}, {"member": "cell 8, O 114 (In2Ga2)", "r²SCAN, whole hole": 532.51, "r²SCAN, half a hole": 532.45, "LAK, whole hole": 532.48}, {"member": "cell 8, O 155 (In2Ga)", "r²SCAN, whole hole": 532.14, "r²SCAN, half a hole": 532.1, "LAK, whole hole": 532.12}, {"member": "cell 8, O 159 (In4)", "r²SCAN, whole hole": 531.46, "r²SCAN, half a hole": 531.22, "LAK, whole hole": 531.43}, {"member": "cell 8, O 171 (In3Ga)", "r²SCAN, whole hole": 532.24, "r²SCAN, half a hole": 532.16, "LAK, whole hole": 532.24}, {"member": "cell 8, O 177 (InGa2)", "r²SCAN, whole hole": 532.57, "r²SCAN, half a hole": 532.64, "LAK, whole hole": 532.56}, {"member": "cell 8, O 76 (In2Ga)", "r²SCAN, whole hole": 531.96, "r²SCAN, half a hole": 531.91, "LAK, whole hole": 531.93}, {"member": "cell 8, O 89 (In3Ga)", "r²SCAN, whole hole": 531.83, "r²SCAN, half a hole": 531.75, "LAK, whole hole": 531.81}, {"member": "cell 8, O 92 (InGa2)", "r²SCAN, whole hole": 532.86, "r²SCAN, half a hole": 532.91, "LAK, whole hole": 532.87}], "agreement": {"margin": 0.1, "all methods": {"on_each_member's_sign": {"agree": 64, "disagree": 0}, "on_each_pair's_order": {"agree": 1710, "disagree": 1, "too_close_to_tell": 305}}, "r²SCAN, half a hole against r²SCAN, whole hole": {"on_each_member's_sign": {"agree": 64, "disagree": 0}, "on_each_pair's_order": {"agree": 1731, "disagree": 1, "too_close_to_tell": 284}, "mean_difference": -0.085, "mean_absolute_difference_as_percent_of_the_mean_size": 0.0, "mean_absolute_difference_in_changes_between_members_as_percent_of_their_mean_size": 15.1}, "LAK, whole hole against r²SCAN, whole hole": {"on_each_member's_sign": {"agree": 64, "disagree": 0}, "on_each_pair's_order": {"agree": 1762, "disagree": 0, "too_close_to_tell": 254}, "mean_difference": -0.0225, "mean_absolute_difference_as_percent_of_the_mean_size": 0.0, "mean_absolute_difference_in_changes_between_members_as_percent_of_their_mean_size": 4.9}}}, {"quantity": "the mean energy of an O drawn at random, in eV", "methods_and_checks": ["Plane-wave PAW DFT in VASP 6.6.1, with the potentials In_d, Ga_d_GW, Zn, O and H, at 450 eV, in a periodic amorphous cell of about 72 metal atoms, made self-consistent at the one k-point (¼, ¼, ¼). Each run begins with a rough one in PBEsol, which in a charged cell gives a BRMIX warning, as it starts from neutral atoms. Every run is a single point at a structure that r²SCAN relaxed in our DFT code, in a cell that a learned potential had quenched. The O K edge is the absorption of X-rays by one O's 1s electron, in the dipole approximation, as the mean of three polarisations. The cell is made self-consistent, without spin, with a whole 1s electron or half of one taken from that O and from the cell, in the meta-GGA r²SCAN or LAK. With that density held, the empty levels are found at four special k-points. A line's energy is its level, plus the cost in total energy of the whole hole in the same functional, plus one constant for each method, which puts crystalline ZnO's highest peak at 537.6 eV, the median of seven published spectra, which span 1.1 eV. Lines are Gaussians, 1 eV wide at half height, and there are no vibrations or excitations of a second electron. Everything is for 528 to 548 eV. The edge is where the cross-section first reaches 0.25 Mb, the mean energy is weighted by it, and a peak is a maximum that stands out by 3% of the highest. An initial-state shift is the depth of r²SCAN's 1s level with no hole, less the mean in the perfect cell. The O were drawn at random. In, Ga and Zn count as bonded to O within 2.65, 2.35 and 2.5 Å, and to H within 2.45, 2.2 and 2.25, and H to O within 1.3. At three sites in r²SCAN with a whole hole, a 3×3×3 mesh in place of the four k-points changed the cross-section by 1% on average, and moved the edge and peaks by at most 0.1 eV, though a faint peak can come or go. No larger cell was tried, and no second code has repeated a spectrum. Six measured peaks of crystalline β-Ga₂O₃, In₂O₃ and Mg(OH)₂ were compared with our nearest ones. On the scale that we had fixed beforehand, from the highest peaks of ZnO and MgO, r²SCAN's with a whole hole were 1.0 eV off on average, or 30% of the peaks' spacing, which misses our bar of 15%. That matched different peaks of MgO, so after seeing the spectra we set the scale here on ZnO alone. On it the miss is 0.5 eV (15%) with a whole hole in either functional, which is no fresh test. Half a hole does as well on the oxides, but gives no separate first peak in the hydroxide. The heights weren't checked, and we found no measured spectrum of a film like these or of a defect."], "members": [{"member": "cell 1, O 112 (In2Ga)", "r²SCAN, whole hole": 538.29, "r²SCAN, half a hole": 538.62, "LAK, whole hole": 538.28}, {"member": "cell 1, O 141 (In4)", "r²SCAN, whole hole": 538.28, "r²SCAN, half a hole": 538.37, "LAK, whole hole": 538.27}, {"member": "cell 1, O 151 (Ga3)", "r²SCAN, whole hole": 538.61, "r²SCAN, half a hole": 539.06, "LAK, whole hole": 538.6}, {"member": "cell 1, O 157 (In2Ga2)", "r²SCAN, whole hole": 538.14, "r²SCAN, half a hole": 538.5, "LAK, whole hole": 538.12}, {"member": "cell 1, O 172 (In2Ga2)", "r²SCAN, whole hole": 538.74, "r²SCAN, half a hole": 539.0, "LAK, whole hole": 538.73}, {"member": "cell 1, O 87 (In4)", "r²SCAN, whole hole": 538.2, "r²SCAN, half a hole": 538.26, "LAK, whole hole": 538.2}, {"member": "cell 1, O 89 (In2Ga2)", "r²SCAN, whole hole": 538.57, "r²SCAN, half a hole": 538.91, "LAK, whole hole": 538.54}, {"member": "cell 1, O 99 (In2Ga)", "r²SCAN, whole hole": 538.87, "r²SCAN, half a hole": 539.05, "LAK, whole hole": 538.83}, {"member": "cell 2, O 105 (InGa2)", "r²SCAN, whole hole": 538.52, "r²SCAN, half a hole": 538.91, "LAK, whole hole": 538.51}, {"member": "cell 2, O 115 (In4)", "r²SCAN, whole hole": 538.52, "r²SCAN, half a hole": 538.67, "LAK, whole hole": 538.52}, {"member": "cell 2, O 117 (In3Ga)", "r²SCAN, whole hole": 538.63, "r²SCAN, half a hole": 538.85, "LAK, whole hole": 538.64}, {"member": "cell 2, O 147 (In2Ga2)", "r²SCAN, whole hole": 538.3, "r²SCAN, half a hole": 538.51, "LAK, whole hole": 538.28}, {"member": "cell 2, O 154 (In2Ga2)", "r²SCAN, whole hole": 538.58, "r²SCAN, half a hole": 538.96, "LAK, whole hole": 538.58}, {"member": "cell 2, O 161 (In2Ga2)", "r²SCAN, whole hole": 538.82, "r²SCAN, half a hole": 539.15, "LAK, whole hole": 538.82}, {"member": "cell 2, O 73 (In3Ga)", "r²SCAN, whole hole": 538.1, "r²SCAN, half a hole": 538.34, "LAK, whole hole": 538.11}, {"member": "cell 2, O 85 (In2Ga)", "r²SCAN, whole hole": 538.4, "r²SCAN, half a hole": 538.6, "LAK, whole hole": 538.37}, {"member": "cell 3, O 120 (In4)", "r²SCAN, whole hole": 538.2, "r²SCAN, half a hole": 538.37, "LAK, whole hole": 538.19}, {"member": "cell 3, O 128 (In2Ga)", "r²SCAN, whole hole": 538.38, "r²SCAN, half a hole": 538.64, "LAK, whole hole": 538.38}, {"member": "cell 3, O 160 (In3)", "r²SCAN, whole hole": 538.21, "r²SCAN, half a hole": 538.22, "LAK, whole hole": 538.18}, {"member": "cell 3, O 168 (In3Ga)", "r²SCAN, whole hole": 538.75, "r²SCAN, half a hole": 539.04, "LAK, whole hole": 538.77}, {"member": "cell 3, O 177 (In3)", "r²SCAN, whole hole": 538.47, "r²SCAN, half a hole": 538.59, "LAK, whole hole": 538.47}, {"member": "cell 3, O 74 (In3Ga)", "r²SCAN, whole hole": 538.4, "r²SCAN, half a hole": 538.54, "LAK, whole hole": 538.4}, {"member": "cell 3, O 76 (In3Ga)", "r²SCAN, whole hole": 538.37, "r²SCAN, half a hole": 538.72, "LAK, whole hole": 538.38}, {"member": "cell 3, O 98 (In4)", "r²SCAN, whole hole": 538.08, "r²SCAN, half a hole": 538.14, "LAK, whole hole": 538.07}, {"member": "cell 4, O 116 (In2Ga)", "r²SCAN, whole hole": 538.5, "r²SCAN, half a hole": 538.85, "LAK, whole hole": 538.46}, {"member": "cell 4, O 131 (In3Ga)", "r²SCAN, whole hole": 538.38, "r²SCAN, half a hole": 538.65, "LAK, whole hole": 538.38}, {"member": "cell 4, O 132 (In4)", "r²SCAN, whole hole": 538.62, "r²SCAN, half a hole": 538.79, "LAK, whole hole": 538.63}, {"member": "cell 4, O 136 (In3Ga)", "r²SCAN, whole hole": 538.56, "r²SCAN, half a hole": 538.8, "LAK, whole hole": 538.57}, {"member": "cell 4, O 137 (In3)", "r²SCAN, whole hole": 537.84, "r²SCAN, half a hole": 537.93, "LAK, whole hole": 537.82}, {"member": "cell 4, O 142 (In4)", "r²SCAN, whole hole": 537.85, "r²SCAN, half a hole": 538.11, "LAK, whole hole": 537.85}, {"member": "cell 4, O 84 (In3Ga)", "r²SCAN, whole hole": 538.58, "r²SCAN, half a hole": 538.82, "LAK, whole hole": 538.59}, {"member": "cell 4, O 86 (In2Ga2)", "r²SCAN, whole hole": 538.5, "r²SCAN, half a hole": 538.85, "LAK, whole hole": 538.49}, {"member": "cell 5, O 119 (InGa2)", "r²SCAN, whole hole": 538.75, "r²SCAN, half a hole": 539.15, "LAK, whole hole": 538.72}, {"member": "cell 5, O 131 (In3Ga)", "r²SCAN, whole hole": 538.51, "r²SCAN, half a hole": 538.78, "LAK, whole hole": 538.52}, {"member": "cell 5, O 134 (In4)", "r²SCAN, whole hole": 538.5, "r²SCAN, half a hole": 538.66, "LAK, whole hole": 538.51}, {"member": "cell 5, O 142 (In3Ga)", "r²SCAN, whole hole": 538.19, "r²SCAN, half a hole": 538.32, "LAK, whole hole": 538.16}, {"member": "cell 5, O 146 (InGa2)", "r²SCAN, whole hole": 538.94, "r²SCAN, half a hole": 539.25, "LAK, whole hole": 538.95}, {"member": "cell 5, O 154 (In2Ga)", "r²SCAN, whole hole": 538.66, "r²SCAN, half a hole": 538.93, "LAK, whole hole": 538.65}, {"member": "cell 5, O 74 (In3Ga)", "r²SCAN, whole hole": 538.17, "r²SCAN, half a hole": 538.42, "LAK, whole hole": 538.15}, {"member": "cell 5, O 79 (In3Ga)", "r²SCAN, whole hole": 538.44, "r²SCAN, half a hole": 538.66, "LAK, whole hole": 538.44}, {"member": "cell 6, O 104 (InGa2)", "r²SCAN, whole hole": 538.63, "r²SCAN, half a hole": 538.98, "LAK, whole hole": 538.63}, {"member": "cell 6, O 129 (In4)", "r²SCAN, whole hole": 538.47, "r²SCAN, half a hole": 538.57, "LAK, whole hole": 538.45}, {"member": "cell 6, O 130 (In3)", "r²SCAN, whole hole": 538.46, "r²SCAN, half a hole": 538.62, "LAK, whole hole": 538.45}, {"member": "cell 6, O 159 (In3)", "r²SCAN, whole hole": 538.04, "r²SCAN, half a hole": 538.19, "LAK, whole hole": 538.04}, {"member": "cell 6, O 172 (In2Ga)", "r²SCAN, whole hole": 538.5, "r²SCAN, half a hole": 538.76, "LAK, whole hole": 538.46}, {"member": "cell 6, O 77 (In2Ga)", "r²SCAN, whole hole": 538.15, "r²SCAN, half a hole": 538.46, "LAK, whole hole": 538.13}, {"member": "cell 6, O 86 (In3Ga)", "r²SCAN, whole hole": 538.5, "r²SCAN, half a hole": 538.72, "LAK, whole hole": 538.46}, {"member": "cell 6, O 96 (In3Ga)", "r²SCAN, whole hole": 538.13, "r²SCAN, half a hole": 538.2, "LAK, whole hole": 538.12}, {"member": "cell 7, O 102 (In3Ga)", "r²SCAN, whole hole": 538.72, "r²SCAN, half a hole": 538.91, "LAK, whole hole": 538.73}, {"member": "cell 7, O 104 (In4)", "r²SCAN, whole hole": 538.38, "r²SCAN, half a hole": 538.45, "LAK, whole hole": 538.38}, {"member": "cell 7, O 121 (In2Ga2)", "r²SCAN, whole hole": 538.25, "r²SCAN, half a hole": 538.57, "LAK, whole hole": 538.23}, {"member": "cell 7, O 132 (In4)", "r²SCAN, whole hole": 538.0, "r²SCAN, half a hole": 538.14, "LAK, whole hole": 538.01}, {"member": "cell 7, O 144 (In3Ga)", "r²SCAN, whole hole": 538.09, "r²SCAN, half a hole": 538.26, "LAK, whole hole": 538.07}, {"member": "cell 7, O 153 (In3)", "r²SCAN, whole hole": 538.46, "r²SCAN, half a hole": 538.62, "LAK, whole hole": 538.44}, {"member": "cell 7, O 178 (In3)", "r²SCAN, whole hole": 538.47, "r²SCAN, half a hole": 538.63, "LAK, whole hole": 538.45}, {"member": "cell 7, O 79 (In2Ga2)", "r²SCAN, whole hole": 538.95, "r²SCAN, half a hole": 539.25, "LAK, whole hole": 538.95}, {"member": "cell 8, O 114 (In2Ga2)", "r²SCAN, whole hole": 538.75, "r²SCAN, half a hole": 539.02, "LAK, whole hole": 538.73}, {"member": "cell 8, O 155 (In2Ga)", "r²SCAN, whole hole": 538.37, "r²SCAN, half a hole": 538.66, "LAK, whole hole": 538.36}, {"member": "cell 8, O 159 (In4)", "r²SCAN, whole hole": 538.23, "r²SCAN, half a hole": 538.28, "LAK, whole hole": 538.22}, {"member": "cell 8, O 171 (In3Ga)", "r²SCAN, whole hole": 537.83, "r²SCAN, half a hole": 538.13, "LAK, whole hole": 537.81}, {"member": "cell 8, O 177 (InGa2)", "r²SCAN, whole hole": 538.64, "r²SCAN, half a hole": 539.08, "LAK, whole hole": 538.65}, {"member": "cell 8, O 76 (In2Ga)", "r²SCAN, whole hole": 538.34, "r²SCAN, half a hole": 538.63, "LAK, whole hole": 538.31}, {"member": "cell 8, O 89 (In3Ga)", "r²SCAN, whole hole": 538.6, "r²SCAN, half a hole": 538.76, "LAK, whole hole": 538.58}, {"member": "cell 8, O 92 (InGa2)", "r²SCAN, whole hole": 538.5, "r²SCAN, half a hole": 538.86, "LAK, whole hole": 538.51}], "agreement": {"margin": 0.1, "all methods": {"on_each_member's_sign": {"agree": 64, "disagree": 0}, "on_each_pair's_order": {"agree": 1397, "disagree": 5, "too_close_to_tell": 614}}, "r²SCAN, half a hole against r²SCAN, whole hole": {"on_each_member's_sign": {"agree": 64, "disagree": 0}, "on_each_pair's_order": {"agree": 1423, "disagree": 4, "too_close_to_tell": 589}, "mean_difference": 0.232, "mean_absolute_difference_as_percent_of_the_mean_size": 0.0, "mean_absolute_difference_in_changes_between_members_as_percent_of_their_mean_size": 41.0}, "LAK, whole hole against r²SCAN, whole hole": {"on_each_member's_sign": {"agree": 64, "disagree": 0}, "on_each_pair's_order": {"agree": 1530, "disagree": 0, "too_close_to_tell": 486}, "mean_difference": -0.00906, "mean_absolute_difference_as_percent_of_the_mean_size": 0.0, "mean_absolute_difference_in_changes_between_members_as_percent_of_their_mean_size": 5.9}}}]}